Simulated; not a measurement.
{"formula": "Tl2SnTeSe", "space_group": "P2_1/m", "property": "Mössbauer parameters", "of": {"nucleus": "119Sn"}, "method": {"name": "r²SCAN+rVV10", "program": "dft", "known_error": "In our tests its isomer shifts missed 27 measured ones by 0.12 mm/s on average, and its splittings were typically a quarter off, and too large for tin(II)."}, "notes": ["The parameters are for atoms at rest. Velocities are for the γ ray of 23.87 keV. The splitting has the sign of eQVzz, for the excited level's tabulated quadrupole moment Q of −132 mb (Stone, IAEA, INDC(NDS)-0833, 2021).", "The isomer shift is against CaSnO₃ or SnO₂, from the density at the nucleus by a straight line that is fitted to the measured shifts of 27 sites. How well it ranks similar crystals hasn't been tested.", "Spin–orbit coupling is left out, which can move the gradients at and beside Tl, Sn and Te. In our tests it moved some heavy elements' by next to nothing, and Bi's in Bi₂Se₃ by over half."], "structure": {"cell": {"a": 7.653, "b": 4.32, "c": 10.209, "beta": 104.38}, "sites": [["Tl", "2e", 0.1424, 0.25, 0.0996], ["Tl", "2e", 0.2728, 0.25, 0.4876], ["Sn", "2e", 0.3975, 0.25, 0.8765], ["Te", "2e", 0.8319, 0.25, 0.2729], ["Se", "2e", 0.6411, 0.25, 0.7288]], "relaxed_in": "r²SCAN+rVV10", "starting_structure": "a calculated one from the Alexandria database"}, "values": {"sites": {"Sn": {"isomer_shift_mm_per_s": 2.84, "quadrupole_splitting_mm_per_s": 0.8, "Vzz_1e21_V_per_m2": -9.62, "asymmetry": 0.13, "Vzz_axis": "along c"}}}, "ground_state": {"method": "r²SCAN+rVV10", "program": "dft", "energy_above_hull_meV_per_atom": 20, "magnetic_order": "none"}, "notes_on_the_results": {"notes": ["By Löwdin's projections, Sn's valence shell holds 1.64 s and 2.10 p electrons, of which the p orbital along the axis of Vzz holds 0.77 electrons, and the two across it 0.66 each on average. These counts move charge from anions to cations, so they compare only between sites with like neighbours, and to about 0.03 electron. In our tests an imbalance of under 0.2 electron followed the gradient poorly. In a few test crystals an s electron was worth about +3.6 mm/s of shift, and a p electron −0.4.", "The remaining notes are on the crystal's structure and ground state.", "Spin–orbit coupling takes the ground state's density of states at the Fermi level from 0.04 to 0.07 per eV per atom."]}, "run_times": {"this_property": ["r²SCAN+rVV10 single point with electric field gradients, 2 runs (10 atoms): 40 s (600 k-points) and 91 s (1,260 k-points) on 16 vCPUs (Intel Xeon).", "r²SCAN+rVV10 single point (10 atoms, 280 k-points): 17 s on 16 vCPUs (AMD EPYC).", "Together these used 39 vCPU-minutes."]}}